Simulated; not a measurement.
{"formula": "Mg3MnTe4", "space_group": "Pmn2_1", "property": "refractive index and optical absorption", "method": {"name": "r²SCAN+rVV10 by independent particles, moved to HSE06's gap, without excitons, local fields, phonons or spin–orbit coupling", "program": "dft", "known_error": "We have no test on magnets, and in our tests on 54 other crystals with direct gaps over 1.2 eV, it missed the refractive index measured below the gap by 3% on average."}, "notes": ["In a magnet one shift for all transitions is crude, and those within an ion's own shell, which colour many such crystals, are missing. If p, d or f levels of Te form a band edge, spin–orbit coupling mixes them, which can brighten a weak or forbidden transition, though not one that parity forbids.", "Spin–orbit coupling, which is left out, narrows the band gap by an estimated 0.17 eV, and may move the onsets by as much.", "The onsets share the error of HSE06's gap. In our tests on eight chalcogenides of divalent manganese, HSE06 missed the measured gap by 0.3 eV on average, and was about 1 eV too narrow in the one oxide.", "The remaining notes are on the crystal's structure and ground state.", "Without a U, the gap in r²SCAN+rVV10 of a compound with moments on an open d shell can be several times too narrow.", "With spin–orbit coupling a gap in r²SCAN+rVV10 is usually too narrow, so it needn't be nearer the real one than the gap without.", "r²SCAN+rVV10 can choose the wrong magnetic order, or give one to a crystal that really has none."], "caution": "Some of these results are doubtful; see the notes after them.", "structure": {"cell": {"a": 9.067, "b": 7.849, "c": 7.399}, "sites": [["Mg", "2a", 0, 0.1649, 0], ["Mg", "4b", 0.2496, 0.3327, 0.4995], ["Mn", "2a", 0, 0.8326, 0.4995], ["Te", "2a", 0, 0.1611, 0.6224], ["Te", "2a", 0, 0.8319, 0.1297], ["Te", "4b", 0.2468, 0.6687, 0.622]], "relaxed_in": "r²SCAN+rVV10", "starting_structure": "a calculated one from the Alexandria database"}, "values": {"refractive_index_at_long_wavelengths": 2.29, "electronic_permittivity": 5.23, "refractive_index_at_589_nm": 2.42, "refractive_index_at_589_nm_by_polarisation": {"along a": 2.42, "along b": 2.41, "along c": 2.44}, "birefringence_at_long_wavelengths": 0.018, "birefringence_at_589_nm": 0.023, "abbe_number": 13, "onset_of_direct_absorption_at_1_per_μm_eV": 3.37, "onset_above_band_gap_eV": 0.08, "onset_of_direct_absorption_at_10_per_μm_eV": 3.76, "direct_absorption_at_589_nm_per_μm": 0, "efficiency_of_an_ideal_solar_cell_0.5_μm_thick_by_direct_absorption_percent": 1.9}, "ground_state": {"method": "r²SCAN+rVV10", "program": "dft", "energy_above_hull_meV_per_atom": 11, "magnetic_order": "antiferromagnetic"}, "notes_on_the_results": {"notes": ["Every transition is moved up by 0.61 eV, which makes the least direct gap 3.28 eV, as in HSE06. That is also its band gap.", "The transition across r²SCAN+rVV10's least direct gap is weak: its Kane energy 2|p|²/m is 0.04 eV, as a mean over polarisations (0.08 along a, 0.01 along b and 0.02 along c). That is summed over the 2 transitions within about 0.03 eV of the lowest. The first transition at that point whose mean Kane energy is 1 eV or more lies 0.55 eV higher.", "The polarisations' onsets lie close together: their spread, from where one reaches 1 per μm to where all do, is 0.07 eV.", "Up to 10 eV, the mean ε₂, smoothed, has a peak of 11 at 6.0 eV.", "The order of its spins splits polarisations that the given structure makes alike, so the spread of the onsets is unsure, and the birefringence may owe something to that order.", "The remaining notes are on the crystal's structure and ground state.", "The ground state's band edges weren't searched for again with spin–orbit coupling, so its gap with that may be too wide."]}, "run_times": {"this_property": ["HSE06 single point with band energies (32 atoms, 9 k-points, bands at 3 k-points, spin-polarised): 13 min on 32 vCPUs (Intel Xeon).", "r²SCAN+rVV10 single point with independent-particle optics, 2 runs (32 atoms, 48 k-points, spin-polarised): 5.9 min (1 k-point for the optics, 94 empty bands) and 3.0 h (201 empty bands) on 16 vCPUs (Intel Xeon).", "Together these used 57 vCPU-hours."]}}